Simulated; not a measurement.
{"material": "amorphous Si₉₅Al₅ oxynitride with 37% N", "nominal_atomic_percent": {"Al": 1.88, "N": 23.12, "O": 39.38, "Si": 35.63}, "how_its_cells_were_made": "The learned potential PET-MAD-S 1.6 cooled 6 melts of about 104 atoms (starting temperature 3800 to 4400 K) at 84 to 96 K/ps, with its pressure corrected to DFT's, to 45% of their starting temperature, and then to 300 K in a few ps. VASP, in r²SCAN+rVV10 without spin, then relaxed each glass's atoms and volume at 0 K. Springs kept the hot anions from pairing. So fast a quench leaves more disorder than a real glass has, and the composition may really crystallise or unmix.", "cell": "Number 5 of 6. One cell's values scatter about the glass's.", "atoms_in_the_cell": {"Al": 2, "N": 24, "O": 41, "Si": 37}, "structure": {"method": "A learned potential's quench, last relaxed in r²SCAN+rVV10 by our DFT code.", "cubic_cell_side_angstrom": 11.064, "positions_angstrom": {"Al": [[8.76, 3.54, 0.05], [4.16, 0.62, 5.94]], "N": [[2.32, 4.89, 6.51], [1.09, 2.79, 7.96], [10.42, 7.59, 6.84], [3.05, 8.89, 2.73], [10.49, 0.76, 7.17], [3.44, 6.6, 4.32], [2.11, 6.75, 1.98], [9.31, 6.16, 4.64], [10.56, 6.28, 2.23], [6.2, 5.92, 4.63], [8.64, 8.84, 8.66], [0.38, 9.78, 9.27], [0.81, 7.64, 4.43], [4.13, 4.04, 4.91], [4.87, 2.44, 0.48], [7.51, 9.35, 2.05], [7.66, 2.25, 10.1], [9.64, 8.34, 0.38], [9.29, 10.97, 10.32], [1.43, 4.62, 3.7], [10.49, 3.92, 6.56], [3.54, 2.16, 6.81], [5.05, 8.81, 4.72], [10.18, 2.38, 0.48]], "O": [[1.97, 0.38, 8.13], [3.33, 6.27, 8.71], [8.05, 6.74, 1.92], [4.93, 4.69, 7.44], [2.03, 7.65, 6.85], [3.01, 0.12, 10.66], [0.86, 9.81, 6.36], [3.4, 2.33, 9.38], [0.83, 5.65, 8.4], [5.11, 5.26, 0.16], [7.95, 0.3, 7.96], [2.14, 2.39, 0.56], [7.71, 7.38, 6.45], [6.66, 3.08, 4.3], [1.82, 8.93, 0.24], [5.53, 7.39, 2.56], [0.83, 2.17, 5.2], [4.76, 7.36, 6.85], [7.02, 3.53, 1.04], [9.96, 3.58, 4.05], [9.17, 5.26, 0.04], [6.7, 10.63, 9.76], [7.2, 0.57, 3.59], [5.12, 10.44, 2.39], [6.49, 7.69, 0.19], [0.63, 0.22, 0.42], [9.73, 8.61, 3.22], [5.85, 1.02, 5.81], [3.58, 0.09, 4.38], [5.11, 4.41, 2.6], [6.95, 0.74, 1.08], [9.67, 10.88, 1.86], [5.76, 6.65, 9.18], [3.98, 10.16, 6.83], [0.68, 2.27, 2.61], [6.27, 9.31, 7.34], [8.03, 4.62, 5.98], [0.84, 4.43, 0.97], [8.42, 1.45, 5.63], [3.96, 7.63, 0.11], [8.83, 9.8, 6.17]], "Si": [[1.55, 10.33, 10.57], [2.13, 6.31, 7.66], [3.37, 1.73, 10.88], [10.14, 0.66, 0.54], [5.27, 6.81, 10.72], [4.79, 6.22, 7.98], [3.88, 3.78, 6.55], [5.63, 4.32, 4.15], [7.22, 9.79, 8.47], [0.67, 8.2, 6.1], [7.74, 6.15, 5.4], [9.52, 4.56, 5.29], [10.33, 7.18, 3.69], [0.06, 2.26, 6.65], [4.16, 9.9, 3.59], [6.69, 10.79, 2.32], [4.94, 8.95, 6.44], [0.62, 10.61, 7.75], [1.0, 5.5, 2.16], [2.27, 7.57, 3.51], [6.53, 2.06, 0.3], [9.8, 9.31, 9.92], [0.68, 2.82, 1.08], [6.85, 7.82, 1.75], [8.96, 0.28, 6.59], [5.08, 7.17, 4.14], [9.4, 6.57, 0.99], [7.97, 0.68, 9.64], [2.77, 5.07, 4.7], [6.97, 1.55, 4.84], [2.82, 8.08, 1.17], [0.48, 3.14, 3.93], [2.52, 1.89, 8.11], [0.79, 4.36, 7.43], [8.98, 8.31, 6.99], [5.38, 4.01, 1.09], [9.22, 9.31, 1.85]]}}, "density": {"method": "The volume that VASP's r²SCAN+rVV10 gave after the learned potential's quench.", "known_error": "It was 4% from the measured density (root mean square) in 45 oxide glasses and dense films.", "g_per_cm3": 2.56}, "thermal_conductivity": {"method": "Calculated by the harmonic theory of Allen and Feldman, in r²SCAN+rVV10 without spin, by our plane-wave PAW DFT code. That relaxed the cell's atoms again at its volume, to 0.003 eV/Å, and found its force constants by perturbation theory, at 500 eV and Γ. They were interpolated to 4×4×4 wavevectors, with the long-ranged forces of the Born charges. A mode's diffusivity sums its couplings to the others by the heat flux, and we gave that sum's delta function a Gaussian's standard deviation of 1.6 meV, which is four spacings of the lower half of the modes. The modes have Bose–Einstein statistics, and the structure is frozen at every temperature. Anharmonicity, the long free paths of sound waves, any electrons' heat and a film's interfaces are left out.", "known_error": "It usually reads low, and it failed its check on films. For about 55 bulk oxide glasses at room temperature, it gave a median 0.8 of the measured value, and 0.65 to 1.1 for eight in ten. About a quarter of those were measured as diffusivities, which we multiplied by our own heat capacities. For 19 oxide and nitride films the median was 0.8 too, but that range was 0.5 to 1.6, and it predicted the changes between one laboratory's films no better than assuming none. In–Zn and In–Ga–Zn oxides read 0.45 to 0.75, and no oxide of Hf or Zr could be checked. Other temperatures are nearly unchecked, and the cold values can be much lower still, as Si₃N₄'s was at 100 K.", "at_300_k_w_per_m_k": 0.995, "along_x_y_and_z_at_300_k_w_per_m_k": [0.973, 1.14, 0.872], "by_temperature_w_per_m_k": {"100 K": 0.419, "150 K": 0.633, "200 K": 0.79, "250 K": 0.907, "300 K": 0.995, "400 K": 1.12, "500 K": 1.19, "600 K": 1.24}}, "dielectric_response": {"method": "Perturbation theory in r²SCAN+rVV10 by our DFT code, on a shifted 2×2×2 mesh, with the ions' part from the harmonic modes at Γ. One soft mode can dominate that part in a cell.", "known_error": "These weren't themselves checked against measurements. In 356 oxide cells both constants were a median 2% above those of a method in VASP, whose static constant erred by about 25% against measured oxides. That one was 1.6 to 1.8 times too high for five of nine films with much La or Zr, and only 0.4 to 0.6 of the four highest measured constants, those of Nb₂O₅, SrTa₂O₆, LaLuO₃ and a bismuth borate.", "electronic_dielectric_constant": 2.77, "static_dielectric_constant": 5.2, "mean_born_charges_e": {"Al": 2.75, "N": -2.09, "O": -1.75, "Si": 3.14}}, "run_times": ["r²SCAN+rVV10 relaxation, perturbation theory with a field and Allen–Feldman sums in our DFT code (104 atoms): 459 s on 16 vCPUs (AMD EPYC)."]}